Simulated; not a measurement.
{"step": "Al(N(CH3)2)2* + CuI* → Al(N(CH3)2)2I* + Cu*", "face": "θ-CuAl₂(001)", "about": "Part of a network of reactions for the thermal atomic layer deposition of CuAl2 on itself. The slab was cut from the crystal at rev-vdW-DF2's lattice (a = 6.044, c = 4.870 Å), and is 7.1 Å thick, with its lowest 55% of atoms held and Al outermost. In rev-vdW-DF2 it had the lowest surface energy of 29 endings of 9 low-index faces that aren't polar, each in its smallest cell, at chemical potentials midway between those of the film's equilibria with its two neighbouring solids. In rev-vdW-DF2's tests of this slab with Cl, CO and an adatom, a finer k-mesh than the energies' moved an energy of adsorption by up to 0.07 eV (5.8%), a wider cell (where the site was the same) by 0.02 eV (1.8%), and more held layers by 0.10 eV (8.0%), where the percentages are of those energies' mean size. The film is taken to be this form of the crystal, though it may grow in another, or be amorphous.", "method": "Plane-wave PAW DFT in our DFT code. rev-vdW-DF2 made the structures and vibrations, from starts that learned potentials proposed, and r²SCAN+rVV10, optB88-vdW and RPBE are single points on those structures. optB88-vdW is close kin to rev-vdW-DF2, so their agreement shows little, and RPBE has no dispersion, so it binds large fragments too weakly. A star marks what is adsorbed. Each fragment is alone in its cell on a clean face, where a film that grows is crowded and rough. Energies are electronic, with no zero-point energy unless they say so. The slab is Al64Cu24, with its lowest 48 atoms held, in a cell of 1.46 nm² by 25 Å, with a dipole correction. Its k-mesh is 3×3 for structures and 3×3 for energies, which are extrapolated from a Gaussian smearing of 0.2 eV. Each energy had a search for lower electronic states. rev-vdW-DF2's also tested for a magnet, and the other methods have spin only where it found one. Wavenumbers are with the slab held still, so by the reduced mass the stretch of a bond to one of its atoms is too low, by up to about half where that atom is much the lighter. Reactants and products are each at their lowest found, and apart, from runs that aren't among those timed here. For a metal complex that any cycle doses, a whole silane, H2, O2, O3 and N2O, that is only among the forms in which it lands from the gas. Atoms count as bonded within 1.22 times the sum of their covalent radii plus 0.1 Å, and hollows of different stacking aren't told apart.", "search": "The learned potential PET-MAD began 18 scans and 40 guesses with the bonds half made, and refined the lowest, which it also tried at 24 other places. Another learned potential climbed from 32 copies of the lowest tops. DFT tried 3 of the lowest paths, and a lower one may exist. Moves between sites and conformers are taken to be faster than the step. One calculator jumped between all these structures, which is the likely cause of any warning on its trajectory's energy.", "known_errors": ["Against 15 barriers of small molecules on Ru, Rh, Ir and NiAl, derived from measurements (three are those of functionals that match molecular beams, one of them RPBE), the mean absolute error was 0.41 eV (46% of the mean size) in rev-vdW-DF2, 0.50 (55%) in r²SCAN+rVV10, 0.35 (39%) in optB88-vdW and 0.16 (18%) in RPBE. On average rev-vdW-DF2 put the 7 from the gas 0.56 eV (77%) too low, the 5 splittings on the surface 0.29 eV (31%) too low and the 3 recombinations 0.28 eV (22%) too high. In rev-vdW-DF2, 29 differences between them of over 0.2 eV (0.87 on average) were 58% off, and 86% had the right sign. So rev-vdW-DF2 missed our pass mark (0.2 eV and 25%, with differences under 50% off and 85% right in sign). RPBE met it. Trends between faces are barely tested. No measured case had a halogen, a precursor or a large ligand, or was on Mo or a silicide.", "In all 26 whole reactions that were checked against tabulated enthalpies (of metal halides, carbonyls and RuO₄), all four methods put the way from the gaseous precursor to the film too far uphill, by a mean 1.6 to 1.9 eV a molecule (47% to 57% of the mean size). Their spread doesn't show this error, and how it's shared among the steps is unknown.", "A random 162 steps were searched again on PET-MAD alone, about three times as hard and from another seed. In rev-vdW-DF2 its top was over 0.1 eV lower (about 14% of a typical barrier) in 24, and that much higher in 11. Only 10 of the lower ones were converged saddles that lead to the products, and those were at most 0.5 eV lower.", "As a test of the program alone, VASP made r²SCAN+rVV10 single points on the same structures for 1099 steps of smaller fragments without spin. Its barriers differed from our DFT code's by a mean 0.004 eV (0.6% of their mean size), and by at most 0.03."], "outcome": "The top is a saddle that was converged on DFT's forces, with a negative curvature along its mode. DFT relaxations from its two sides gave the structures before and after it. Those could stop at 0.05 eV/Å, so either may be a shelf and no true minimum.", "top_above_the_reactants_eV": {"r²SCAN+rVV10": 0.52, "optB88-vdW": 0.52, "RPBE": 0.68}, "reaction_energy_eV": {"rev-vdW-DF2": -0.11, "r²SCAN+rVV10": -0.43, "optB88-vdW": -0.12, "RPBE": 0.12, "range": "0.55 eV, 282% of their mean size (0.32 eV without RPBE)", "signs": "differ, but only by RPBE's"}, "rates": {"about": "By transition-state theory, at kT/h over the highest in free energy of the top and the two sides, with no tunnelling, diffusion or count of equivalent paths. Where two fragments meet, a constant is per site, and is to be multiplied by both coverages. The adsorbate's atoms vibrate harmonically on a rigid slab, with imaginary modes and those under 50 cm⁻¹ raised to that, which understates the entropy of what is loosely bound.", "°C": [200, 300, 400], "forward": {"rev-vdW-DF2_zero_point_change_to_the_top_eV": 0.02, "rev-vdW-DF2_prefactor_over_the_top_at_300_°C_per_s": "9.4e+11", "log10_rate_constant_per_s": {"rev-vdW-DF2": [6.3, 7.3, 8.0], "r²SCAN+rVV10": [6.2, 7.2, 7.9], "optB88-vdW": [6.3, 7.2, 7.9], "RPBE": [4.6, 5.8, 6.7], "range": [1.7, 1.5, 1.3], "range_without_RPBE": [0.1, 0.1, 0.1]}}, "backward": {"rev-vdW-DF2_zero_point_change_to_the_top_eV": -0.03, "rev-vdW-DF2_prefactor_over_the_top_at_300_°C_per_s": "6.0e+12", "log10_rate_constant_per_s": {"rev-vdW-DF2": [6.4, 7.6, 8.4], "r²SCAN+rVV10": [2.9, 4.7, 5.9], "optB88-vdW": [6.2, 7.4, 8.2], "RPBE": [7.1, 8.2, 8.9], "range": [4.2, 3.5, 3.0], "range_without_RPBE": [3.5, 2.9, 2.5]}}}, "in_rev-vdW-DF2": {"apart": {"Al(N(CH3)2)2*": "Al to 4 Al; N to 1 Al (×2)", "CuI*": "Cu to 4 Al and 1 Cu; I to 1 Al", "Al(N(CH3)2)2I*": "Al to 3 Al; N to 1 Al (×2)", "Cu*": "Cu to 4 Al and 2 Cu"}, "along_the_path": {"before": {"eV_against_the_top_on_the_structures_mesh": -0.52, "parting_Cu20–I21_Å": 2.55, "forming_Al1–I21_Å": 5.09, "bonded": "Al to 3 Al and 1 Cu; N to 1 Al (×2); Cu to 4 Al and 1 Cu; I to 1 Al"}, "top": {"eV_against_the_top_on_the_structures_mesh": 0.0, "parting_Cu20–I21_Å": 3.01, "forming_Al1–I21_Å": 2.76, "bonded": "Al to 3 Al; N to 1 Al (×2); Cu to 4 Al and 1 Cu"}, "after": {"eV_against_the_top_on_the_structures_mesh": -0.32, "parting_Cu20–I21_Å": 5.49, "forming_Al1–I21_Å": 2.58, "bonded": "Al to 2 Al; N to 1 Al (×2); Cu to 4 Al and 1 Cu"}}, "at_the_top": {"bonds_to_the_slab_Å": {"Al1–Al(s)": [2.49, 3.04, 3.09], "N6–Al(s)": [2.07], "N15–Al(s)": [2.14], "Cu20–Cu(s)": [2.45], "Cu20–Al(s)": [2.52, 2.53, 2.55, 2.61]}, "own_bonds_Å": {"Al1–N6": 1.95, "C2–N6": 1.49, "N6–C7": 1.49, "Al1–N15": 1.99, "C11–N15": 1.49, "N15–C16": 1.49, "Al1–I21": 2.76, "Cu20–I21": 3.01}, "bader_charge_e": "not given, as its basins were doubtful", "work_function_eV": {"clean": 4.06, "with_it": 3.66}, "d_band_centre_of_the_bonded_atoms_when_clean_eV": -3.8, "largest_move_of_a_slab_atom_Å": 0.59, "wavenumbers_cm-1": "22i 35 64 74 94 101 113 124 149 158 172 187 198 208 224 235 253 269 275 287 337 352 376 405 433 495 531 867 878 1002 1005 1070 1074 1080 1085 1132 1135 1192 1196 1382 1385 1406 1409 1414 1420 1427 1428 1434 1443 1451 1455 2897 2898 2899 2904 2952 2958 2963 2965 2993 3000 3005 3025", "structure_Å": "Al1 0.00 0.00 2.09; C2 -2.65 0.91 2.90; H3 -2.45 0.96 3.98; H4 -3.74 0.79 2.74; H5 -2.35 1.87 2.45; N6 -1.93 -0.23 2.27; C7 -2.39 -1.46 2.97; H8 -3.49 -1.50 2.98; H9 -2.03 -2.36 2.45; H10 -2.03 -1.47 4.01; C11 2.34 -1.13 3.16; H12 3.12 -1.91 3.13; H13 2.16 -0.86 4.22; H14 2.73 -0.24 2.65; N15 1.09 -1.61 2.51; C16 0.60 -2.75 3.32; H17 -0.24 -3.25 2.82; H18 0.29 -2.44 4.33; H19 1.41 -3.50 3.43; Cu20 -0.16 4.35 1.37; I21 0.60 2.32 3.46; Al(s) 0.72 0.73 -0.18; Al(s) 1.50 -2.19 0.49; Al(s) -2.40 -0.35 0.26; Cu(s) -0.26 4.62 -1.06; Al(s) 0.76 6.50 0.37; Al(s) 1.91 3.72 0.05; Al(s) -2.14 5.69 0.34; Al(s) -1.28 2.58 -0.03"}}, "doubts": ["Some of these results are doubtful; see the notes after them."], "notes_on_the_results": {"doubts": ["Cu* moves distant atoms of the slab by up to 0.63 Å, so its energy may include a change of the face itself."]}, "run_times": ["a search for a fragment's poses with the learned potential PET-MAD (107 atoms): 696 s on 16 vCPUs (AMD EPYC).", "a search for a step's saddles with the learned potential PET-MAD (109 atoms): 2,465 s on 16 vCPUs (Intel Xeon).", "rev-vdW-DF2 search for a saddle and its ends in our DFT code, with the learned potential PET-MAD choosing the steps (109 atoms): 3,218 s on 32 vCPUs (Intel Xeon).", "rev-vdW-DF2 relaxation of a slab in our DFT code (88 atoms): 45 s on 16 vCPUs (AMD EPYC).", "rev-vdW-DF2 single point on a slab in our DFT code, with a search for lower electronic states, 3 runs (88 to 109 atoms): 29 to 243 s each on 16 vCPUs (AMD EPYC).", "r²SCAN+rVV10 single point on a slab in our DFT code, with a search for lower electronic states, 2 runs (88 to 109 atoms): 112 to 150 s each on 16 vCPUs (AMD EPYC).", "optB88-vdW single point on a slab in our DFT code, with a search for lower electronic states, 2 runs (88 to 109 atoms): 32 to 55 s each on 16 vCPUs (AMD EPYC).", "RPBE single point on a slab in our DFT code, with a search for lower electronic states, 2 runs (88 to 109 atoms): 34 to 96 s each on 16 vCPUs (AMD EPYC, Intel Xeon).", "searches for saddles and their ends with a learned potential, and not DFT (109 atoms): 37 s on one shared H100.", "rev-vdW-DF2 force constants of an adsorbate by finite differences in our DFT code, 4 runs (109 atoms): 702 to 1,832 s each on 16 vCPUs (AMD EPYC, Intel Xeon)."]}